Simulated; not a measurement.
{"material": "Si₀.₆₂₅Ge₀.₃₇₅/Ge₀.₉₆₈₇₅Sn₀.₀₃₁₂₅ on Ge(001)", "family": "junctions of silicon, germanium and tin", "design": {"substrate": "Ge", "face": "001", "first": "Si0.625Ge0.375", "second": "Ge0.96875Sn0.03125"}, "junction": "Si₀.₆₂₅Ge₀.₃₇₅/Ge₀.₉₆₈₇₅Sn₀.₀₃₁₂₅ on Ge(001)", "substrate": "Ge", "face": "001", "method": "VASP. Each layer is strained to the substrate's lattice and relaxed in r²SCAN+rVV10. Its band edges are HSE06's, plus the shift that spin–orbit coupling gives the valence edge in r²SCAN. A superlattice of the two, relaxed in r²SCAN, lines them up. An alloy's conduction edge is the centre of its lowest unfolded valley. Its valence edge comes from the centre of its cell's three top levels, split again by the standard three-band formula, with its parents' calculated splitting under this strain and the cell's own strength of spin–orbit coupling.", "check_against_measurements": {"summary": "Against 19 measured junctions on (001), the barrier for holes missed by 0.10 eV on average, which passed narrowly. Most were measured by only one laboratory each, 17 have pure silicon as one side, and only three differ in tin, by up to 10%. The four barriers for electrons all join silicon to alloys with at most 35% germanium, so those in germanium-rich or tin alloys are unchecked, as are junctions of germanium with its tin alloys, the (110) face and the gaps.", "properties": {"barrier for holes": {"bar": "met", "least_change_taken_as_resolved": "0.2 eV"}, "barrier for electrons": {"bar": "missed, with only four measured junctions against the six needed, though those were 0.05 eV off on average", "least_change_taken_as_resolved": "0.2 eV"}}}, "limits": "The atoms are at rest and the interfaces abrupt. Each layer is taken as coherent and uniform, whether or not it could be grown so. This method's gaps are mostly too small, by up to about 0.3 eV in cubic III–V compounds, 0.5 in cubic II–VI ones and 0.9 in ZnO, so it can close a narrow gap that is really open. Against the centre of the top levels in cells of 256 atoms, in r²SCAN without spin–orbit coupling, an alloy's valence edge was mostly within 0.04 eV, but up to 0.12 too low in alloys of very unlike anions, whose highest, partly localised level lay up to 0.18 above it. The small cell also mixes the valleys, so the conduction edge can lie 0.3 eV above the cell's lowest level, and is then uncertain by about 0.1.", "definition": "A barrier is the step in energy that a carrier meets in passing from the first layer into the second, as the mean of the superlattice's two interfaces. For electrons it is the second layer's conduction edge less the first's, and for holes the first layer's valence edge less the second's.", "barriers_eV": {"HSE06": {"electrons": 0.426, "holes": -0.324}, "HSE06 with spin–orbit coupling": {"electrons": 0.426, "holes": -0.414}}, "alignment_as_calculated": "of type II, with electrons in the first layer and holes in the second, whose edges lie 0.19 eV apart (within the method's error of touching)", "first_layer": {"material": "Si0.625Ge0.375", "cell": "one special quasirandom structure of 32 atoms", "unstrained_a_by_Vegards_law_A": 5.514, "mean_strain_in_plane_percent": 2.47, "strain_along_growth_axis_percent": -2.09, "mean_tensile_stress_in_plane_GPa": 4.1, "mean_bond_lengths_A": {"Ge–Ge": 2.461, "Si–Ge": 2.419, "Si–Si": 2.384}, "band_gap_eV": {"HSE06": 0.614, "HSE06 with spin–orbit coupling": 0.602}, "HSE06_valleys_above_conduction_edge_eV": {"Δ": [0.44, 0.43, 0.0], "X": [0.53, 0.51, 0.18], "L": [0.66, 0.67, 0.66, 0.66], "Γ": [1.73]}, "splitting_of_top_two_valence_bands_from_its_parents_under_this_strain_eV": 0.281, "small_cells_own_highest_level_above_the_valence_edge_eV": -0.002, "structure_before_relaxing": {"cell_A": [[7.99, 0.0, 0.0], [0.0, 7.99, 0.0], [0.0, 0.0, 10.778]], "symbols": ["Si", "Si", "Si", "Si", "Si", "Si", "Si", "Ge", "Si", "Si", "Si", "Si", "Si", "Si", "Ge", "Ge", "Ge", "Si", "Si", "Si", "Ge", "Si", "Ge", "Ge", "Ge", "Ge", "Ge", "Si", "Ge", "Ge", "Si", "Si"], "positions_A": [[0.0, 0.0, 0.674], [1.998, 0.0, 2.021], [1.998, 1.998, 3.368], [0.0, 1.998, 4.716], [0.0, 0.0, 6.063], [1.998, 0.0, 7.41], [1.998, 1.998, 8.757], [0.0, 1.998, 10.105], [0.0, 3.995, 0.674], [1.998, 3.995, 2.021], [1.998, 5.993, 3.368], [0.0, 5.993, 4.716], [0.0, 3.995, 6.063], [1.998, 3.995, 7.41], [1.998, 5.993, 8.757], [0.0, 5.993, 10.105], [3.995, 0.0, 0.674], [5.993, 0.0, 2.021], [5.993, 1.998, 3.368], [3.995, 1.998, 4.716], [3.995, 0.0, 6.063], [5.993, 0.0, 7.41], [5.993, 1.998, 8.757], [3.995, 1.998, 10.105], [3.995, 3.995, 0.674], [5.993, 3.995, 2.021], [5.993, 5.993, 3.368], [3.995, 5.993, 4.716], [3.995, 3.995, 6.063], [5.993, 3.995, 7.41], [5.993, 5.993, 8.757], [3.995, 5.993, 10.105]]}, "structure_after_relaxing": {"cell_A": [[7.99, 0.0, 0.0], [0.0, 7.99, 0.0], [0.0, 0.0, 10.797]], "symbols": ["Si", "Si", "Si", "Si", "Si", "Si", "Si", "Ge", "Si", "Si", "Si", "Si", "Si", "Si", "Ge", "Ge", "Ge", "Si", "Si", "Si", "Ge", "Si", "Ge", "Ge", "Ge", "Ge", "Ge", "Si", "Ge", "Ge", "Si", "Si"], "positions_A": [[0.008, 0.004, 0.729], [1.972, -0.007, 2.062], [1.987, 1.993, 3.374], [0.004, 1.99, 4.73], [0.008, -0.002, 6.07], [1.971, 0.024, 7.406], [1.982, 1.993, 8.725], [0.039, 1.991, 10.151], [0.029, 3.993, 0.702], [1.972, 4.003, 2.059], [1.983, 5.997, 3.38], [0.038, 5.998, 4.751], [0.028, 3.995, 6.043], [1.971, 3.97, 7.405], [2.008, 5.997, 8.746], [-0.019, 6.001, 10.157], [3.988, -0.022, 0.706], [6.019, 0.025, 2.043], [6.003, 1.972, 3.4], [3.991, 1.988, 4.676], [3.986, 0.003, 6.061], [6.018, -0.029, 7.402], [6.009, 1.972, 8.751], [3.959, 1.99, 10.093], [3.966, 4.019, 0.676], [6.019, 3.968, 2.04], [6.008, 6.018, 3.408], [3.959, 6.0, 4.698], [3.964, 3.99, 6.032], [6.018, 4.026, 7.401], [5.982, 6.019, 8.773], [4.012, 6.002, 10.101]]}}, "second_layer": {"material": "Ge0.96875Sn0.03125", "cell": "one special quasirandom structure of 32 atoms", "unstrained_a_by_Vegards_law_A": 5.678, "mean_strain_in_plane_percent": -0.49, "strain_along_growth_axis_percent": 0.44, "mean_tensile_stress_in_plane_GPa": -0.8, "mean_bond_lengths_A": {"Ge–Ge": 2.447, "Ge–Sn": 2.568}, "band_gap_eV": {"HSE06": 0.716, "HSE06 with spin–orbit coupling": 0.614}, "HSE06_valleys_above_conduction_edge_eV": {"L": [0.0, 0.0, 0.0, 0.0], "Γ": [0.02], "Δ": [0.24, 0.24, 0.32], "X": [0.41, 0.41, 0.48]}, "splitting_of_top_two_valence_bands_from_its_parents_under_this_strain_eV": 0.046, "small_cells_own_highest_level_above_the_valence_edge_eV": 0.006, "structure_before_relaxing": {"cell_A": [[7.99, 0.0, 0.0], [0.0, 7.99, 0.0], [0.0, 0.0, 11.409]], "symbols": ["Ge", "Ge", "Ge", "Ge", "Ge", "Ge", "Ge", "Ge", "Ge", "Ge", "Ge", "Ge", "Ge", "Ge", "Ge", "Ge", "Ge", "Ge", "Ge", "Ge", "Ge", "Ge", "Ge", "Ge", "Ge", "Ge", "Ge", "Ge", "Ge", "Sn", "Ge", "Ge"], "positions_A": [[0.0, 0.0, 0.713], [1.998, 0.0, 2.139], [1.998, 1.998, 3.565], [0.0, 1.998, 4.991], [0.0, 0.0, 6.418], [1.998, 0.0, 7.844], [1.998, 1.998, 9.27], [0.0, 1.998, 10.696], [0.0, 3.995, 0.713], [1.998, 3.995, 2.139], [1.998, 5.993, 3.565], [0.0, 5.993, 4.991], [0.0, 3.995, 6.418], [1.998, 3.995, 7.844], [1.998, 5.993, 9.27], [0.0, 5.993, 10.696], [3.995, 0.0, 0.713], [5.993, 0.0, 2.139], [5.993, 1.998, 3.565], [3.995, 1.998, 4.991], [3.995, 0.0, 6.418], [5.993, 0.0, 7.844], [5.993, 1.998, 9.27], [3.995, 1.998, 10.696], [3.995, 3.995, 0.713], [5.993, 3.995, 2.139], [5.993, 5.993, 3.565], [3.995, 5.993, 4.991], [3.995, 3.995, 6.418], [5.993, 3.995, 7.844], [5.993, 5.993, 9.27], [3.995, 5.993, 10.696]]}, "structure_after_relaxing": {"cell_A": [[7.99, 0.0, 0.0], [0.0, 7.99, 0.0], [0.0, 0.0, 11.406]], "symbols": ["Ge", "Ge", "Ge", "Ge", "Ge", "Ge", "Ge", "Ge", "Ge", "Ge", "Ge", "Ge", "Ge", "Ge", "Ge", "Ge", "Ge", "Ge", "Ge", "Ge", "Ge", "Ge", "Ge", "Ge", "Ge", "Ge", "Ge", "Ge", "Ge", "Sn", "Ge", "Ge"], "positions_A": [[0.017, 0.0, 0.736], [1.998, -0.0, 2.139], [1.998, 1.981, 3.542], [0.016, 1.981, 4.967], [0.001, 0.0, 6.42], [1.998, 0.0, 7.842], [1.998, 1.997, 9.264], [0.016, 1.981, 10.717], [0.0, 3.995, 0.714], [1.998, 3.995, 2.138], [1.998, 6.009, 3.542], [0.016, 6.009, 4.967], [0.085, 3.995, 6.338], [1.998, 3.995, 7.833], [1.998, 5.993, 9.264], [0.016, 6.009, 10.717], [3.978, -0.0, 0.735], [5.993, 0.0, 2.139], [5.993, 1.997, 3.564], [3.979, 1.981, 4.967], [3.995, 0.0, 6.42], [5.993, -0.0, 7.851], [5.993, 1.913, 9.345], [3.979, 1.981, 10.717], [3.995, 3.995, 0.714], [5.993, 3.995, 2.139], [5.993, 5.993, 3.564], [3.979, 6.009, 4.967], [3.911, 3.995, 6.338], [5.993, 3.995, 7.842], [5.993, 6.077, 9.345], [3.979, 6.009, 10.717]]}}, "superlattice_before_relaxing": {"cell_A": [[7.99, 0.0, 0.0], [0.0, 7.99, 0.0], [0.0, 0.0, 33.305]], "symbols": ["Si", "Si", "Si", "Si", "Si", "Si", "Si", "Ge", "Si", "Si", "Si", "Si", "Si", "Si", "Ge", "Ge", "Ge", "Si", "Si", "Si", "Ge", "Si", "Ge", "Ge", "Ge", "Ge", "Ge", "Si", "Ge", "Ge", "Si", "Si", "Si", "Si", "Si", "Si", "Si", "Si", "Si", "Si", "Ge", "Si", "Si", "Si", "Ge", "Ge", "Ge", "Si", "Ge", "Ge", "Ge", "Ge", "Ge", "Ge", "Ge", "Ge", "Ge", "Ge", "Ge", "Ge", "Ge", "Ge", "Ge", "Ge", "Ge", "Ge", "Ge", "Ge", "Ge", "Ge", "Ge", "Ge", "Ge", "Ge", "Ge", "Ge", "Ge", "Sn", "Ge", "Ge", "Ge", "Ge", "Ge", "Ge", "Ge", "Ge", "Ge", "Ge", "Ge", "Ge", "Ge", "Ge", "Ge", "Ge", "Ge", "Ge"], "positions_A": [[0.008, 0.004, 0.729], [1.972, 7.983, 2.062], [1.987, 1.993, 3.374], [0.004, 1.99, 4.73], [0.008, 7.988, 6.07], [1.971, 0.024, 7.406], [1.982, 1.993, 8.725], [0.039, 1.991, 10.151], [0.029, 3.993, 0.702], [1.972, 4.003, 2.059], [1.983, 5.997, 3.38], [0.038, 5.998, 4.751], [0.028, 3.995, 6.043], [1.971, 3.97, 7.405], [2.008, 5.997, 8.746], [7.971, 6.001, 10.157], [3.988, 7.968, 0.706], [6.019, 0.025, 2.043], [6.003, 1.972, 3.4], [3.991, 1.988, 4.676], [3.986, 0.003, 6.061], [6.018, 7.962, 7.402], [6.009, 1.972, 8.751], [3.959, 1.99, 10.093], [3.966, 4.019, 0.676], [6.019, 3.968, 2.04], [6.008, 6.018, 3.408], [3.959, 6.0, 4.698], [3.964, 3.99, 6.032], [6.018, 4.026, 7.401], [5.982, 6.019, 8.773], [4.012, 6.002, 10.101], [0.008, 0.004, 11.526], [1.972, 7.983, 12.859], [1.987, 1.993, 14.171], [0.004, 1.99, 15.527], [0.029, 3.993, 11.499], [1.972, 4.003, 12.856], [1.983, 5.997, 14.177], [0.038, 5.998, 15.548], [3.988, 7.968, 11.503], [6.019, 0.025, 12.84], [6.003, 1.972, 14.197], [3.991, 1.988, 15.473], [3.966, 4.019, 11.473], [6.019, 3.968, 12.837], [6.008, 6.018, 14.205], [3.959, 6.0, 15.495], [0.017, 0.0, 16.931], [1.998, 0.0, 18.334], [1.998, 1.981, 19.737], [0.016, 1.981, 21.163], [0.001, 0.0, 22.615], [1.998, 0.0, 24.037], [1.998, 1.997, 25.46], [0.016, 1.981, 26.912], [0.0, 3.995, 16.909], [1.998, 3.995, 18.334], [1.998, 6.009, 19.737], [0.016, 6.009, 21.163], [0.085, 3.995, 22.534], [1.998, 3.995, 24.029], [1.998, 5.993, 25.46], [0.016, 6.009, 26.912], [3.978, 0.0, 16.931], [5.993, 0.0, 18.334], [5.993, 1.997, 19.759], [3.979, 1.981, 21.163], [3.995, 0.0, 22.615], [5.993, 7.99, 24.046], [5.993, 1.913, 25.541], [3.979, 1.981, 26.912], [3.995, 3.995, 16.909], [5.993, 3.995, 18.334], [5.993, 5.993, 19.759], [3.979, 6.009, 21.163], [3.911, 3.995, 22.534], [5.993, 3.995, 24.037], [5.993, 6.077, 25.541], [3.979, 6.009, 26.912], [0.017, 0.0, 28.337], [1.998, 0.0, 29.741], [1.998, 1.981, 31.144], [0.016, 1.981, 32.569], [0.0, 3.995, 28.316], [1.998, 3.995, 29.74], [1.998, 6.009, 31.144], [0.016, 6.009, 32.569], [3.978, 0.0, 28.337], [5.993, 0.0, 29.741], [5.993, 1.997, 31.166], [3.979, 1.981, 32.569], [3.995, 3.995, 28.316], [5.993, 3.995, 29.741], [5.993, 5.993, 31.166], [3.979, 6.009, 32.569]]}, "superlattice_after_relaxing": {"cell_A": [[7.99, 0.0, 0.0], [0.0, 7.99, 0.0], [0.0, 0.0, 33.305]], "symbols": ["Si", "Si", "Si", "Si", "Si", "Si", "Si", "Ge", "Si", "Si", "Si", "Si", "Si", "Si", "Ge", "Ge", "Ge", "Si", "Si", "Si", "Ge", "Si", "Ge", "Ge", "Ge", "Ge", "Ge", "Si", "Ge", "Ge", "Si", "Si", "Si", "Si", "Si", "Si", "Si", "Si", "Si", "Si", "Ge", "Si", "Si", "Si", "Ge", "Ge", "Ge", "Si", "Ge", "Ge", "Ge", "Ge", "Ge", "Ge", "Ge", "Ge", "Ge", "Ge", "Ge", "Ge", "Ge", "Ge", "Ge", "Ge", "Ge", "Ge", "Ge", "Ge", "Ge", "Ge", "Ge", "Ge", "Ge", "Ge", "Ge", "Ge", "Ge", "Sn", "Ge", "Ge", "Ge", "Ge", "Ge", "Ge", "Ge", "Ge", "Ge", "Ge", "Ge", "Ge", "Ge", "Ge", "Ge", "Ge", "Ge", "Ge"], "positions_A": [[0.002, 0.006, 0.69], [1.963, 7.994, 2.038], [1.978, 1.99, 3.371], [0.003, 1.988, 4.733], [0.008, 7.986, 6.068], [1.971, 0.024, 7.403], [1.981, 1.992, 8.723], [0.042, 1.989, 10.159], [0.028, 3.99, 0.677], [1.963, 3.991, 2.051], [1.98, 6.0, 3.358], [0.041, 6.0, 4.743], [0.03, 3.997, 6.039], [1.971, 3.971, 7.401], [2.008, 5.998, 8.747], [7.972, 6.003, 10.165], [3.994, 7.997, 0.701], [6.027, 0.025, 2.031], [6.011, 1.97, 3.393], [3.992, 1.986, 4.664], [3.985, 0.002, 6.054], [6.018, 7.959, 7.4], [6.01, 1.97, 8.752], [3.956, 1.988, 10.093], [3.966, 3.99, 0.687], [6.027, 3.968, 2.034], [6.01, 6.02, 3.399], [3.956, 6.001, 4.683], [3.963, 3.99, 6.023], [6.019, 4.027, 7.398], [5.983, 6.02, 8.776], [4.012, 6.003, 10.102], [0.011, 0.004, 11.543], [1.977, 7.98, 12.882], [1.995, 2.001, 14.184], [0.002, 1.997, 15.512], [0.031, 3.993, 11.509], [1.977, 4.006, 12.865], [1.99, 5.99, 14.206], [0.025, 5.992, 15.548], [3.985, 7.966, 11.509], [6.013, 0.027, 12.848], [5.994, 1.975, 14.205], [3.992, 1.997, 15.506], [3.964, 4.02, 11.472], [6.015, 3.967, 12.84], [6.001, 6.016, 14.209], [3.971, 5.992, 15.531], [0.001, 0.007, 16.885], [2.0, 0.007, 18.287], [2.0, 1.973, 19.721], [0.016, 1.978, 21.149], [-0.0, -0.001, 22.609], [1.998, -0.0, 24.034], [1.999, 1.997, 25.461], [0.019, 1.979, 26.919], [0.003, 3.987, 16.895], [2.0, 3.987, 18.323], [1.999, 6.017, 19.707], [0.018, 6.012, 21.144], [0.085, 3.996, 22.522], [1.999, 3.996, 24.023], [1.999, 5.994, 25.461], [0.019, 6.012, 26.918], [3.994, 0.005, 16.877], [5.991, 0.002, 18.313], [5.991, 1.996, 19.744], [3.979, 1.978, 21.152], [3.995, -0.001, 22.609], [5.992, 7.99, 24.047], [5.991, 1.912, 25.548], [3.976, 1.979, 26.926], [3.992, 3.989, 16.886], [5.991, 3.993, 18.318], [5.992, 5.994, 19.74], [3.977, 6.012, 21.145], [3.91, 3.997, 22.522], [5.992, 3.996, 24.036], [5.991, 6.079, 25.548], [3.976, 6.012, 26.925], [0.024, -0.001, 28.354], [1.991, -0.002, 29.788], [1.988, 2.002, 31.175], [0.007, 1.999, 32.617], [0.001, 3.996, 28.319], [1.992, 3.998, 29.752], [1.988, 5.989, 31.188], [0.002, 5.993, 32.629], [3.972, -0.001, 28.367], [5.999, -0.0, 29.757], [6.003, 2.001, 31.178], [3.989, 1.998, 32.575], [3.995, 3.997, 28.33], [5.999, 3.996, 29.751], [6.003, 5.991, 31.181], [3.995, 5.994, 32.586]]}, "run_times": ["r²SCAN+rVV10 relaxation of a strained layer in VASP, 2 runs (32 atoms): 1,120 to 2,131 s each on 16 vCPUs (Intel Xeon).", "r²SCAN and HSE06 levels of a strained layer in VASP, 2 runs (32 atoms): 1,381 to 4,254 s each on 16 vCPUs (AMD EPYC).", "r²SCAN levels of a strained layer, without and with spin–orbit coupling, in VASP, 2 runs (32 atoms): 457 to 918 s each on 16 vCPUs (Intel Xeon).", "r²SCAN relaxation of the superlattice in VASP (96 atoms): 705 s on 60 vCPUs (AMD EPYC)."]}